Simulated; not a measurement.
{"series": "Knocking Mg off bare MgO(100), from atom 64", "what_changes": "the kick's angle from the normal, at one azimuth", "about": "These values are gathered from the members' own records, and the series may have further members that aren't given here. A pair of members is compared in the methods that have both. The methods disagree on it if two put it in opposite orders, each by more than any stated margin, and it's otherwise too close to tell if one is within that margin. Signs are counted likewise. A percentage is null where the mean size is within the margin. Agreement between methods doesn't show that they're right.", "quantities": [{"quantity": "the least kick that takes it off, in eV", "methods_and_checks": ["Molecular dynamics in r²SCAN in VASP, on few k-points, with each threshold found to within 3%. Where surfaces are compared, each has one site, chosen for its few bonds to the host, and beside a foreign atom if any is. It needn't be the easiest site. A group's atoms all get the same velocity, and the threshold for a recoil of just one of them could be quite different. A sample was searched again in other functionals. Three thresholds in r²SCAN were checked against electron-beam damage. A threshold's largest part is the energy to free an atom, which was checked by 24 elements' cohesive energies, without zero-point or spin–orbit terms. In r²SCAN those are a mean of 0.36 eV (6%) off, and the differences between elements 0.51 eV (25%), of which 94% have the right sign. The three thresholds meet the marks that were set beforehand, and those differences miss theirs, of 20%. Neither check has a surface of this sort, so it's unchecked."], "members": [{"member": "0°", "r²SCAN": 12.3, "PBEsol": 11.7, "RPBE": 10.8}, {"member": "25°", "r²SCAN": 15.8}, {"member": "50°", "note": "It probably has to squeeze past another atom.", "r²SCAN": 17.7}]}, {"quantity": "the frozen removal energy, in eV", "methods_and_checks": ["In VASP, on few k-points. The energy to take the kicked atoms far away with every atom frozen, theirs and the slab's, as single points on the r²SCAN structure. The slab and the free atoms are each neutral, and each the lowest that a few starting spins led to. The other methods start from r²SCAN's electronic states, and only rVV10 has long-range dispersion. Nothing relaxes, so it's more than a desorption energy. It can't be measured."], "members": [{"member": "0°", "r²SCAN": 11.17, "r²SCAN+rVV10": 11.31, "PBEsol": 10.57, "RPBE": 9.47, "HSE06": 11.43}, {"member": "25°", "r²SCAN": 11.17, "r²SCAN+rVV10": 11.31, "PBEsol": 10.57, "RPBE": 9.47, "HSE06": 11.43}, {"member": "50°", "r²SCAN": 11.17, "r²SCAN+rVV10": 11.31, "PBEsol": 10.57, "RPBE": 9.47, "HSE06": 11.43}], "agreement": {"margin": 0.1, "all methods": {"on_each_member's_sign": {"agree": 3, "disagree": 0}, "on_each_pair's_order": {"agree": 0, "disagree": 0, "too_close_to_tell": 3}}, "r²SCAN+rVV10 against r²SCAN": {"on_each_member's_sign": {"agree": 3, "disagree": 0}, "on_each_pair's_order": {"agree": 0, "disagree": 0, "too_close_to_tell": 3}, "mean_difference": 0.14, "mean_absolute_difference_as_percent_of_the_mean_size": 1.3, "mean_absolute_difference_in_changes_between_members_as_percent_of_their_mean_size": null}, "PBEsol against r²SCAN": {"on_each_member's_sign": {"agree": 3, "disagree": 0}, "on_each_pair's_order": {"agree": 0, "disagree": 0, "too_close_to_tell": 3}, "mean_difference": -0.6, "mean_absolute_difference_as_percent_of_the_mean_size": 5.4, "mean_absolute_difference_in_changes_between_members_as_percent_of_their_mean_size": null}, "RPBE against r²SCAN": {"on_each_member's_sign": {"agree": 3, "disagree": 0}, "on_each_pair's_order": {"agree": 0, "disagree": 0, "too_close_to_tell": 3}, "mean_difference": -1.7, "mean_absolute_difference_as_percent_of_the_mean_size": 15.2, "mean_absolute_difference_in_changes_between_members_as_percent_of_their_mean_size": null}, "HSE06 against r²SCAN": {"on_each_member's_sign": {"agree": 3, "disagree": 0}, "on_each_pair's_order": {"agree": 0, "disagree": 0, "too_close_to_tell": 3}, "mean_difference": 0.26, "mean_absolute_difference_as_percent_of_the_mean_size": 2.3, "mean_absolute_difference_in_changes_between_members_as_percent_of_their_mean_size": null}}}]}